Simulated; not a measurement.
{"fragment": "NH", "formula": "HN", "face": "Mo(110)", "about": "Part of a network of reactions for the thermal atomic layer deposition of Mo on itself. The slab was cut from the crystal at rev-vdW-DF2's lattice (a = 3.149 Å), and is 6.7 Å thick, with its lowest 50% of atoms held. In rev-vdW-DF2's tests of this slab with Cl, CO and an adatom, a finer k-mesh than the energies' moved an energy of adsorption by up to 0.03 eV (1.5%), a wider cell (where the site was the same) by 0.02 eV (0.8%), and more held layers by 0.02 eV (0.9%), where the percentages are of those energies' mean size. ", "method": "Plane-wave PAW DFT. rev-vdW-DF2 made the structures and vibrations, from starts that learned potentials proposed, and r²SCAN+rVV10, optB88-vdW and RPBE are single points on those structures. optB88-vdW is close kin to rev-vdW-DF2, so their agreement shows little, and RPBE has no dispersion, so it binds large fragments too weakly. A star marks what is adsorbed. Each fragment is alone in its cell on a clean face, where a film that grows is crowded and rough. Energies are electronic, with no zero-point energy unless they say so. The slab is Mo64, with its lowest 32 atoms held, in a cell of 1.12 nm² by 22.5 Å, with a dipole correction. Its k-mesh is 2×2 shifted for structures and 3×3 for energies, which are extrapolated from a Gaussian smearing of 0.2 eV. Each energy had a search for lower electronic states. rev-vdW-DF2's also tested for a magnet, and the other methods have spin only where it found one. Free molecules and solids were relaxed in rev-vdW-DF2 too, in cells and meshes of their own, and each method has one cutoff for them and the slab. Atoms count as bonded within 1.22 times the sum of their covalent radii plus 0.1 Å, and hollows of different stacking aren't told apart. Wavenumbers are with the slab held still, so by the reduced mass the stretch of a bond to one of its atoms is too low, by up to about half where that atom is much the lighter.", "search": "The learned potential PET-MAD relaxed 32 starts, which were made by docking it at random sites. It then tried 16 changes to the lowest. Another learned potential relaxed 48 more starts. DFT relaxed 2 of the proposed structures.", "known_errors": ["Against 9 binding energies of H, O and small molecules on Ru, Rh and Ir, derived from measurements, the mean absolute error was 0.33 eV (29% of the mean size) in rev-vdW-DF2, 0.49 (43%) in r²SCAN+rVV10, 0.33 (29%) in optB88-vdW and 0.29 (25%) in RPBE. In rev-vdW-DF2, all of them were too strong. RPBE's error is mostly that of NH₃ and two alkanes, which it binds too weakly or not at all. In rev-vdW-DF2, 7 differences between them of over 0.2 eV (0.61 on average) were 25% off, and 100% had the right sign. So rev-vdW-DF2 missed our pass mark (0.2 eV and 25%, with differences under 50% off and 85% right in sign). Trends between faces are barely tested. No measured case had a halogen, a precursor or a large ligand, or was on Mo or a compound.", "A random 75 early fragments were searched again, about three times as hard and from another seed. In rev-vdW-DF2 that found a state over 0.1 eV lower (3% of a mean formation energy) in 6 of them, by at most 0.8 eV. The larger ones among them had had about 50 to 65 starts on PET-MAD, where later ones have 112."], "formation_energy_eV": {"reaction": "NH3(g) → NH* + H2(g)", "rev-vdW-DF2": -1.45, "r²SCAN+rVV10": -1.52, "optB88-vdW": -1.49, "RPBE": -0.97, "range": "0.55 eV, 41% of their mean size (0.07 eV without RPBE)", "signs": "agree"}, "in_rev-vdW-DF2": {"bonded": "N to 3 Mo", "bonds_to_the_slab_Å": {"N1–Mo(s)": [2.08, 2.08, 2.13]}, "own_bonds_Å": {"N1–H2": 1.03}, "bader_charge_e": -0.93, "bader_charges_e": {"N1": -1.31, "H2": 0.38}, "work_function_eV": {"clean": 4.84, "with_it": 4.61}, "d_band_centre_of_the_bonded_atoms_when_clean_eV": -0.21, "largest_move_of_a_slab_atom_Å": 0.11, "wavenumbers_cm-1": "264 388 517 658 687 3360", "poses_and_their_eV_above_it_on_the_structures_mesh": [["N to 3 Mo", 0.0], ["N to 4 Mo", 0.0]], "structure_Å": "N1 0.00 0.00 1.29; H2 0.05 -0.03 2.31; Mo(s) -1.42 1.00 0.05; Mo(s) -0.45 -1.63 0.07; Mo(s) 1.39 0.96 0.07"}, "run_times": ["a search for a fragment's poses with the learned potential PET-MAD (66 atoms): 68 s on 16 vCPUs (AMD EPYC).", "relaxations with a learned potential, and not DFT (66 atoms): 5 s on one shared H100.", "rev-vdW-DF2 relaxation of a slab, 3 runs (64 to 66 atoms): 29 to 48 s each on 16 vCPUs (AMD EPYC).", "rev-vdW-DF2 single point on a slab, with a search for lower electronic states, 4 runs (64 to 66 atoms): 19 to 242 s each on 16 vCPUs (AMD EPYC).", "r²SCAN+rVV10 single point on a slab, with a search for lower electronic states, 2 runs (64 to 66 atoms): 103 to 123 s each on 16 vCPUs (AMD EPYC).", "optB88-vdW single point on a slab, with a search for lower electronic states, 2 runs (64 to 66 atoms): 36 to 37 s each on 16 vCPUs (AMD EPYC).", "RPBE single point on a slab, with a search for lower electronic states, 2 runs (64 to 66 atoms): 32 to 36 s each on 16 vCPUs (AMD EPYC).", "rev-vdW-DF2 force constants of an adsorbate by finite differences in the DFT code (66 atoms): 134 s on 16 vCPUs (AMD EPYC)."]}